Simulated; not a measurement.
{"formula": "MgIn3Ga", "space_group": "P-1", "property": "Bader charges", "method": {"name": "r²SCAN, with Bader's analysis of the density", "program": "our DFT code", "known_error": "In our tests on over 100 crystals, our DFT code's and VASP's mean charges of an element differed by 0.01 e in the median, and by about 0.3 e at most, in perchlorates, where our DFT code's match a calculation with all the electrons."}, "notes": ["Sites are numbered by element in the order of the structure's list, and are given only where an element's atoms differ by 0.05 e or more.", "A Bader charge is not an oxidation state: in a salt it's usually smaller, and in an alloy it also counts how the atoms share the space.", "Our own script averages the atoms' charges, and gives any maximum of the density on a bond between two like atoms of a non-metal or metalloid to those atoms.", "Electrons between the atoms, as in an electride, count as an atom's unless the density has a maximum there.", "The remaining notes are on the crystal's structure and ground state.", "The crystal's structure is within 0.1 Å of space group C2/m."], "caution": "The crystal's structure or ground state is in some doubt; see the notes after the results.", "values": {"mean_charges_e": {"Mg": 1.47, "In": -0.27, "Ga": -0.67}, "charges_of_unlike_sites_e": {"In1": -0.27, "In2": -0.02, "In3": -0.51}, "mean_basin_volumes_Å3": {"Mg": 8.0, "In": 28.1, "Ga": 24.7}}, "structure": {"cell": {"a": 4.257, "b": 6.1, "c": 9.246, "alpha": 89.47, "beta": 76.94, "gamma": 90.16}, "sites": [["Mg", "2i", 0.0986, -0.0047, 0.3006], ["In", "2i", 0.112, 0.508, 0.2764], ["In", "2i", 0.2852, 0.2356, 0.9275], ["In", "2i", 0.4939, 0.7483, 0.5132], ["Ga", "2i", 0.3231, 0.7598, 0.8546]], "relaxed_in": "r²SCAN", "starting_structure": "a calculated one from the Alexandria database"}, "ground_state": {"method": "r²SCAN", "program": "our DFT code", "energy_above_hull_meV_per_atom": 67, "magnetic_order": "none"}, "notes_on_the_results": {"notes": ["The remaining notes are on the crystal's structure and ground state.", "The crystal's relaxation moved far from the starting structure."]}, "run_times": {"this_property": ["Our DFT code, r²SCAN single point with Bader charges (10 atoms, 420 k-points): 24 s on 16 vCPUs (AMD EPYC)."]}}